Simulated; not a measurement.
{"formula": "Ca3CoRhO6", "space_group": "P-1", "property": "a calculation that gave no result", "of": {"calculation": "the dielectric response"}, "method": {"name": "the dielectric response, for the crystal as relaxed in r²SCAN+U (U = 2.3 eV on Co)", "program": "dft"}, "notes": ["Perturbation theory here doesn't take r²SCAN+U with spin. So this calculation moves atoms for the vibrations and the Born charges, and takes the electronic permittivity from HSE06, or failing that from PBEsol. It also repeats the whole in PBEsol, for comparison.", "The remaining notes are on the crystal's structure and ground state.", "r²SCAN+U can choose the wrong magnetic order, or give one to a crystal that really has none.", "With a U, an order of the d orbitals can distort a crystal far more than it really does."], "caution": "The crystal's structure or ground state is in some doubt; see the notes after the results.", "structure": {"cell": {"a": 6.339, "b": 6.419, "c": 6.425, "alpha": 91.47, "beta": 91.88, "gamma": 91.81}, "sites": [["Ca", "2i", 0.1174, 0.385, 0.7482], ["Ca", "2i", 0.2503, 0.8861, 0.6136], ["Ca", "2i", 0.383, 0.7523, 0.1144], ["Co", "2i", 0.2489, 0.2571, 0.2446], ["Rh", "1a", 0, 0, 0], ["Rh", "1h", 0.5, 0.5, 0.5], ["O", "2i", 0.0376, 0.7015, 0.9084], ["O", "2i", 0.0896, 0.9581, 0.2945], ["O", "2i", 0.2039, 0.5509, 0.4152], ["O", "2i", 0.2954, 0.0846, 0.9482], ["O", "2i", 0.4114, 0.2058, 0.5439], ["O", "2i", 0.4631, 0.592, 0.7981]], "relaxed_in": "r²SCAN+U (U = 2.3 eV on Co)", "starting_structure": "a calculated one from the Materials Project"}, "ground_state": {"method": "r²SCAN+U", "program": "dft", "energy_above_hull_meV_per_atom": 20, "magnetic_order": "antiferromagnetic", "kind_of_order_is_decided_in_this_method": false}, "notes_on_the_results": {"notes": ["It was stopped before it finished.", "The remaining notes are on the crystal's structure and ground state.", "The crystal's structure is within 0.1 Å of space group C2/c.", "The crystal's relaxation began in space group R-3c with 22 atoms in the primitive cell, and didn't keep that symmetry.", "The magnetic order is undecided, since the lowest states are too close to rank with confidence.", "The crystal has moments on Rh, which has no U, and in our tests on such compounds the gap in r²SCAN+U was typically a third of HSE06's.", "The ground state leaves out spin–orbit coupling, which is strong on Rh, and can change or remove the moments, and with them the order and any gap."]}, "run_times": {"this_calculation": ["r²SCAN+U finite-difference Γ-point phonons with their ground state, unfinished (44 atoms, 72 k-points, spin-polarised): 13 h on 16 vCPUs (AMD EPYC)."]}}